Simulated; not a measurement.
{"series": "MoO2Br2* → MoO2Br* + Br* on Mo(321)", "what_changes": "the layer that covers the face", "about": "These values are gathered from the members' own records, and the series may have further members that aren't given here. A pair of members is compared in the methods that have both. The methods disagree on it if two put it in opposite orders, each by more than any stated margin, and it's otherwise too close to tell if one is within that margin. Signs are counted likewise. A percentage is null where the mean size is within the margin. Agreement between methods doesn't show that they're right.", "quantities": [{"quantity": "the top above the free molecule, in eV", "methods_and_checks": ["Plane-wave PAW DFT. rev-vdW-DF2 made the structures and vibrations, from starts that learned potentials proposed, and r²SCAN+rVV10, optB88-vdW and RPBE are single points on those structures. optB88-vdW is close kin to rev-vdW-DF2, so their agreement shows little. RPBE has no dispersion, so it binds large fragments too weakly, to the slab and to each other. A star marks what is adsorbed. Energies are electronic, with no zero-point energy unless they say so. PET-MAD ran with D3 dispersion. A covered cell keeps its whole layer, and no barrier to getting through that is counted. Against 15 barriers of small molecules on Ru, Rh, Ir and NiAl, derived from measurements (three are those of functionals that match molecular beams, one of them RPBE), the mean absolute error was 0.41 eV (46% of the mean size) in rev-vdW-DF2, 0.50 (55%) in r²SCAN+rVV10, 0.35 (39%) in optB88-vdW and 0.16 (18%) in RPBE. On average rev-vdW-DF2 put the 7 from the gas 0.56 eV (77%) too low, the 5 splittings on the surface 0.29 eV (31%) too low and the 3 recombinations 0.28 eV (22%) too high. In rev-vdW-DF2, 29 differences between them of over 0.2 eV (0.87 on average) were 58% off, and 86% had the right sign. So rev-vdW-DF2 missed our pass mark (0.2 eV and 25%, with differences under 50% off and 85% right in sign). RPBE met it. Trends between faces are barely tested. No measured case had a halogen, a precursor or a large ligand, or was on Mo or a silicide. That check is of clean faces. Among spectators only two values were checked, water's binding among O on Ru and CO's barrier to burning among O on Rh (with 0.44 of a layer, against the measured 0.5), and the mean absolute error was 0.18 eV (20% of the mean size) in rev-vdW-DF2, 0.33 (37%) in r²SCAN+rVV10, 0.18 (21%) in optB88-vdW and 0.27 (30%) in RPBE. These are too few for a pass."], "members": [{"member": "none", "note": "On the lowest proposed path DFT couldn't converge this step's saddle, so the barrier is only an estimate, which may be too high or too low.", "rev-vdW-DF2": -6.33, "r²SCAN+rVV10": -7.02, "optB88-vdW": -6.25, "RPBE": -4.24}, {"member": "Al*, 6 in the cell, or 5.4 a nm²", "note": "Its own record lists doubts.", "rev-vdW-DF2": -5.03, "r²SCAN+rVV10": -5.39, "optB88-vdW": -5.11, "RPBE": -2.83}, {"member": "Si*, 6 in the cell, or 5.4 a nm²", "note": "On the lowest proposed path DFT found no saddle, and its start relaxed straight to the products. Its own record lists doubts.", "rev-vdW-DF2": -4.22, "r²SCAN+rVV10": -4.62, "optB88-vdW": -4.16, "RPBE": -2.15}, {"member": "Br*, 7 in the cell, or 6.3 a nm²", "note": "Its own record lists doubts. ", "rev-vdW-DF2": -3.18, "r²SCAN+rVV10": -3.71, "optB88-vdW": -3.03, "RPBE": -0.41}, {"member": "CH3*, 8 in the cell, or 7.2 a nm²", "note": "Its own record lists doubts. ", "rev-vdW-DF2": -2.93, "r²SCAN+rVV10": -3.43, "optB88-vdW": -2.84, "RPBE": -0.07}, {"member": "CO*, 8 in the cell, or 7.2 a nm²", "note": "Its own record lists doubts. ", "rev-vdW-DF2": -4.0, "r²SCAN+rVV10": -4.34, "optB88-vdW": -4.09, "RPBE": -1.73}, {"member": "H*, 12 in the cell, or 10.8 a nm²", "note": "Its own record lists doubts. ", "rev-vdW-DF2": -4.87, "r²SCAN+rVV10": -5.43, "optB88-vdW": -4.66, "RPBE": -2.49}, {"member": "O*, 12 in the cell, or 10.8 a nm²", "note": "Its own record lists doubts. ", "rev-vdW-DF2": -2.86, "r²SCAN+rVV10": -3.34, "optB88-vdW": -2.89, "RPBE": -0.68}, {"member": "NH*, 14 in the cell, or 12.6 a nm²", "note": "Its own record lists doubts.", "rev-vdW-DF2": -3.5, "r²SCAN+rVV10": -3.98, "optB88-vdW": -3.58, "RPBE": -1.9}, {"member": "B*, 18 in the cell, or 16.2 a nm²", "note": "Its own record lists doubts.", "rev-vdW-DF2": -3.16, "r²SCAN+rVV10": -3.3, "optB88-vdW": -3.13, "RPBE": -1.17}], "agreement": {"margin": 0.05, "all methods but RPBE": {"on_each_member's_sign": {"agree": 10, "disagree": 0}, "on_each_pair's_order": {"agree": 40, "disagree": 2, "too_close_to_tell": 3}}, "all methods": {"on_each_member's_sign": {"agree": 10, "disagree": 0}, "on_each_pair's_order": {"agree": 38, "disagree": 5, "too_close_to_tell": 2}}, "r²SCAN+rVV10 against rev-vdW-DF2": {"on_each_member's_sign": {"agree": 10, "disagree": 0}, "on_each_pair's_order": {"agree": 41, "disagree": 1, "too_close_to_tell": 3}, "mean_difference": -0.448, "mean_absolute_difference_as_percent_of_the_mean_size": 11.2, "mean_absolute_difference_in_changes_between_members_as_percent_of_their_mean_size": 13.1}, "optB88-vdW against rev-vdW-DF2": {"on_each_member's_sign": {"agree": 10, "disagree": 0}, "on_each_pair's_order": {"agree": 43, "disagree": 0, "too_close_to_tell": 2}, "mean_difference": 0.034, "mean_absolute_difference_as_percent_of_the_mean_size": 2.2, "mean_absolute_difference_in_changes_between_members_as_percent_of_their_mean_size": 9.5}, "RPBE against rev-vdW-DF2": {"on_each_member's_sign": {"agree": 10, "disagree": 0}, "on_each_pair's_order": {"agree": 41, "disagree": 3, "too_close_to_tell": 1}, "mean_difference": 2.24, "mean_absolute_difference_as_percent_of_the_mean_size": 55.9, "mean_absolute_difference_in_changes_between_members_as_percent_of_their_mean_size": 32.5}}}]}